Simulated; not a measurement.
{"film": "amorphous In–Ga–Zn oxide (In:Ga:Zn = 3:1:1)", "defect": "one added H", "method": "Plane-wave PAW DFT in VASP 6.6.1, with the potentials In_d, Ga_d_GW, Zn, O and H, at 450 eV, in a periodic amorphous cell of about 72 metal atoms, made self-consistent at the one k-point (¼, ¼, ¼). Each run begins with a rough one in PBEsol, which in a charged cell gives a BRMIX warning, as it starts from neutral atoms. Every run is a single point at a structure that r²SCAN relaxed in our DFT code, in a cell that a learned potential had quenched. A defect's structure is a minimum from a search about one site. It needn't be the lowest there, nor its charge the stable one. The cell has one defect for about 100 O, and a uniform background cancels any charge. Its O are matched to the perfect film's by the least movement, which also names any vacant site, and a distance from the defect is from the nearest of that site and its H. r²SCAN and LAK are meta-GGAs, and HSE06 is a screened hybrid. A quadrupole coupling, as NMR sees it, is C_Q = eQV_zz/h, where V_zz is the largest principal value in size of the electric field gradient at the nucleus, with the atoms at rest and no spin. η is that tensor's asymmetry, from 0 to 1, and near 1 the sign of C_Q means little. Q is 2.85783 for ²H, −25.58 for ¹⁷O, 772 for ¹¹⁵In, 107 for ⁷¹Ga and 122 for ⁶⁷Zn, in mb (Pyykkö, Mol. Phys. 116, 1328, 2018), the last good to 8%. The cores are frozen, so their polarisation is left out. The atoms described are any H, any hydroxyl's O, the nearest metal to any H on metal and, where electrons are trapped, the nearby metal or pair of metals whose spheres gain most s electrons in r²SCAN. Beside an H, those must also match the metals that hold the electrons in our DFT code. If that leaves no O or no metal, the most changed one is added, which is that within 4 Å whose 1s level the defect moves most, up or down. In, Ga and Zn count as bonded to O within 2.65, 2.35 and 2.5 Å, and to H within 2.45, 2.2 and 2.25, and H to O within 1.3.", "film's_making": "The film is modelled by 8 cubic, periodic and stoichiometric cells of 168 atoms, with no surface and no hydrogen of their own. A learned potential cooled each from a melt, at 10 K/ps from 1,900 to 700 K, at no pressure. r²SCAN relaxed the cells to zero pressure, though a cube keeps a shear stress of about 1 GPa, and aged them: it put a vacancy (neutral, and +2) or a proton at each O, or a hydride beside each metal atom, relaxed, undid that and relaxed again, and kept any form that was over 0.04 eV lower with no O–O or metal–metal bond. A wider search can still find lower ones. A sputtered or ALD film isn't made so, and its structure may differ.", "known_errors": "Against PySCF's r²SCAN with all electrons in 11 small molecules, the gradients at In, Ga and Zn were on average 10 to 12% too small with the usual potentials, and 2 to 4% with semicore ones, which free the next s and p shells. With either they were about 4% too small at O, and 3% too large at H. In four cells of amorphous InGaZnO₄, semicore potentials raised In's by 10%, Ga's by 9% and Zn's by 4%. No value here is corrected for that. In five defects' cells with the usual potentials, a cutoff of 600 eV or four k-points moved an element's in r²SCAN by under 1% on average. No larger cell was tried, and no second code has repeated a film.", "lab_check": "Against seven measured couplings of Zn, Ga and O in crystalline oxides and hydroxides, r²SCAN's median miss was 20%, which misses our bar of 15%, LAK's 20% and HSE06's 18%. r²SCAN's were 20 to 26% too small at three Ga, 43% at the one Zn, and up to 17% too large at three O. With semicore potentials, which we tried afterwards, its median miss was 18%. We found none at In or H, or in a film.", "series": "Quadrupole couplings: added H atoms in amorphous In–Ga–Zn oxide (In:Ga:Zn = 3:1:1)", "cell": {"name": "cell 7, site 124", "atoms_with_no_defect": "In42 Ga14 Zn14 O98", "side_Å": 12.91, "film's_density_g/cm³": 6.27}, "charge": "−1", "hydrogen_is": "H on metal", "atoms_within_4_Å_of_the_defect_or_described_below,_by_their_numbers_in_this_cell,_xyz_in_Å": "H 168: 0.00 0.00 0.00; Zn 56: 0.65 0.94 -1.17; Ga 52: 0.67 -0.35 1.63; O 121: 0.12 1.43 2.01; O 129: 0.44 -2.22 1.05; O 93: 1.82 -1.26 -1.66; O 124: -0.27 2.73 -1.00; O 88: -2.51 -1.51 0.01; O 75: 2.60 -0.21 1.49; In 28: -1.10 2.70 0.92; O 128: 2.65 1.38 -0.97; O 119: 0.16 0.71 -3.07; O 72: -2.68 1.69 -0.35; In 12: -3.01 -0.14 -1.42; In 16: -1.16 -3.14 0.08; O 122: 0.34 -0.90 3.42; In 24: 3.47 -0.64 -0.51; Ga 42: 1.35 -0.74 -3.42; O 81: -0.25 -3.31 -1.77; O 102: -2.46 -0.53 2.84; Zn 66: -1.98 2.74 -2.09; Zn 68: 2.58 3.03 0.21", "about_this_form": ["This form came from a search for H on metal, which usually isn't the lowest at this charge: in r²SCAN a hydroxyl beside a metal–metal bond is often lower."], "nuclei": [{"nucleus": "²H of atom 168", "is": "an H on metal", "neighbours_(and_how_many_O_each_metal_has)": "Zn at 1.63 Å (3 O), Ga at 1.79 Å (4 O); nearest O at 2.47 and 2.49 Å", "C_Q_MHz": {"r²SCAN": 0.066, "LAK": 0.068, "HSE06": 0.069}, "η": {"r²SCAN": 0.32, "LAK": 0.31, "HSE06": 0.34}}, {"nucleus": "¹⁷O of atom 121", "is": "the most changed O within 4 Å", "neighbours_(and_how_many_O_each_metal_has)": "Ga at 1.90 Å (4 O), In at 2.08 Å (5 O), In at 2.19 Å (6 O)", "from_the_defect_Å": 2.47, "in_the_perfect_film": "Ga at 1.82 Å (4 O), Zn at 1.97 Å (4 O), In at 2.11 Å (5 O)", "moved_from_there_Å": 1.33, "in_the_perfect_film_in_r²SCAN": {"C_Q_MHz": 5.17, "η": 0.85}, "C_Q_MHz": {"r²SCAN": 4.94, "LAK": 4.54, "HSE06": 5.23}, "η": {"r²SCAN": 0.51, "LAK": 0.52, "HSE06": 0.51}}, {"nucleus": "⁶⁷Zn of atom 56", "is": "the nearest metal to an H on metal", "neighbours": "O at 1.98, 2.02 and 2.05 Å; H at 1.63 Å; nearest metal Ga at 2.90 Å", "from_the_defect_Å": 1.63, "in_the_perfect_film": "O at 1.91, 1.97, 2.05 and 2.06 Å; nearest metal Ga at 2.92 Å", "moved_from_there_Å": 0.12, "in_the_perfect_film_in_r²SCAN": {"C_Q_MHz": -19.5, "η": 0.54}, "C_Q_MHz": {"r²SCAN": -10.7, "LAK": -11.1, "HSE06": -11.5}, "η": {"r²SCAN": 0.26, "LAK": 0.25, "HSE06": 0.22}}], "other_atoms_within_4_Å": {"columns": "the atom (and its neighbours), its distance from the defect in Å, C_Q in MHz in the perfect film in r²SCAN, the same here in r²SCAN, LAK and HSE06, and η here in r²SCAN", "rows": ["Ga 52 (4 O and 1 H, was 4 O) 1.79 -16.0 15.5 15.8 16.0 0.47", "O 129 (In2Ga) 2.49 6.24 6.17 5.79 6.41 0.52", "O 93 (In2Ga) 2.77 4.38 4.82 4.55 5.01 0.49", "O 124 (In2Zn2) 2.92 2.47 2.25 2.16 2.33 0.73", "O 88 (In2Ga) 2.93 5.47 5.56 5.12 5.84 0.22", "O 75 (InGa2, was In2Ga2) 3.00 4.79 5.55 5.29 5.75 0.26", "In 28 (5 O) 3.06 -252 232 229 244 0.69", "O 128 (InGaZn2) 3.14 -2.48 -2.44 -2.37 -2.49 0.33", "O 119 (InGa2Zn, was InGaZn) 3.15 4.27 -1.53 -1.47 -1.56 0.58", "O 72 (In2Zn2) 3.19 2.89 3.10 2.94 -3.30 0.98", "In 12 (5 O) 3.33 309 274 272 289 0.48", "In 16 (5 O) 3.35 218 225 223 238 0.75", "O 122 (InGa2) 3.56 3.94 3.53 3.30 3.68 0.37", "In 24 (6 O) 3.57 -195 -133 -131 -140 0.53", "Ga 42 (5 O) 3.75 -26.9 -20.2 -20.3 -20.8 0.24", "O 81 (In3) 3.76 5.63 5.72 5.21 6.05 0.41", "O 102 (InGa2) 3.79 4.81 4.77 4.42 5.02 0.26", "Zn 66 (5 O, was 4 O) 3.97 22.7 18.0 18.6 18.5 0.19", "Zn 68 (4 O) 3.99 19.5 22.9 23.5 23.2 0.68"]}, "run_times": ["r²SCAN ground state, with core levels and field gradients, in VASP, 2 runs (168 to 169 atoms): 625 to 1,278 s each on 16 vCPUs (AMD EPYC, Intel Xeon).", "LAK ground state, with core levels and field gradients, in VASP (169 atoms): 888 s on 16 vCPUs (Intel Xeon).", "HSE06 ground state, with core levels and field gradients, in VASP (169 atoms): 3,279 s on 16 vCPUs (AMD EPYC)."]}